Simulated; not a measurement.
{"formula": "HfIrSn", "space_group": "P-62m", "property": "plasma frequency and Fermi velocity", "method": {"name": "r²SCAN", "program": "The DFT code and BoltzTraP2 26.3.1", "known_error": "In our tests on 28 metals, its plasma frequencies missed the measured ones by 13% in the median and were mostly too high, most of all in the magnets Fe and FeSn, at 1.7 and 2.6 times the measured."}, "notes": ["BoltzTraP2 interpolated the bands from 273 irreducible k-points. The sums over the Fermi surface are at 300 K, without spin–orbit coupling. The plasma frequency is Drude's, unscreened. All electrons are taken to have one mean free path λ, which isn't calculated. Correlations that make electrons heavier are left out.", "The remaining notes are on the crystal's structure and ground state.", "A real form can lie above another if it is made at high pressure or temperature. DFT can also misrank two forms, as r²SCAN puts rutile above anatase, and hcp Co above bcc."], "caution": "Some of these results are doubtful; see the notes after them.", "values": {"plasma_frequency_eV": 2.97, "rms_fermi_velocity_1e5_m_per_s": 6.24, "resistivity_times_mean_free_path_1e-16_ohm_m2": 36.5, "lowest_plasma_frequency_eV": 0.84, "highest_plasma_frequency_eV": 5.0, "resistivity_times_mean_free_path_along_best_axis_1e-16_ohm_m2": 13.3, "resistivity_times_mean_free_path_along_worst_axis_1e-16_ohm_m2": 297}, "structure": {"cell": {"a": 7.302, "c": 3.697}, "sites": [["Hf", "3f", 0.3945, 0, 0], ["Ir", "1a", 0, 0, 0], ["Ir", "2d", "1/3", "2/3", 0.5], ["Sn", "3g", 0.7326, 0, 0.5]], "relaxed_in": "r²SCAN", "starting_structure": "a calculated one from the Materials Project"}, "ground_state": {"method": "r²SCAN", "program": "dft", "energy_above_hull_meV_per_atom": 43, "magnetic_order": "none"}, "notes_on_the_results": {"notes": ["The plasma frequency is 0.84 eV in the ab plane and 5.00 along c, with a root mean square of 2.97.", "The resistivity times λ is 297 × 10⁻¹⁶ Ω m² in the ab plane and 13.3 along c, with a harmonic mean of 36.5.", "Its free electrons move almost only along one direction. Such a metal often opens a gap by a Peierls distortion, which needs a larger cell or less symmetry than the relaxation allows.", "The remaining notes are on the crystal's structure and ground state.", "The crystal lies 43 meV per atom above another structure of this formula, one from OQMD in space group F-43m."]}, "run_times": {"this_property": ["r²SCAN single point with band energies (9 atoms, 396 k-points, bands at 56 k-points): 20 s on 4 vCPUs (AMD EPYC).", "r²SCAN single point with band energies, 4 runs (9 atoms, 396 k-points): from 12 s (bands at 120 k-points) to 21 s (bands at 320 k-points) on 16 vCPUs (AMD EPYC), summing to 71 s.", "BoltzTraP2, band interpolation and Boltzmann transport, 3 runs (9 atoms, 5 bands): from 3 s (56 irreducible k-points) to 3 s (273 irreducible k-points) on 4 vCPUs (AMD EPYC), summing to 9 s.", "Together these used 21 vCPU-minutes."]}}